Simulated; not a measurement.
{"formula": "C14H14Au2Cl2FeO2", "space_group": "P-1", "property": "Mössbauer parameters", "of": {"nucleus": "197Au"}, "method": {"name": "r²SCAN+rVV10", "program": "dft", "known_error": "Those of linear gold(I) were 11 to 38% too small, and those of square-planar gold(III) up to 1.9 mm/s off, most of all where the measured one is near zero."}, "notes": ["Spin–orbit coupling is left out, which can move the gradients at and beside Au. In our tests it moved some heavy elements' by next to nothing, and Bi's in Bi₂Se₃ by over half.", "The line was fitted to shifts from −1.47 to +2.45 mm/s, so one outside that range may be further off."], "caution": "The crystal's structure or ground state is in some doubt; see the notes after the results.", "structure": {"cell": {"a": 6.709, "b": 10.131, "c": 12.185, "alpha": 101.46, "beta": 90.36, "gamma": 109.45}, "sites": [["Fe", "2i", 0.213, 0.0372, 0.253], ["Au", "2i", 0.0817, 0.587, 0.2048], ["Au", "2i", 0.3078, 0.3295, 0.7479], ["H", "2i", 0.0248, 0.9002, 0.9063], ["H", "2i", 0.0191, 0.6132, 0.4335], ["H", "2i", 0.0805, 0.0596, 0.5951], ["H", "2i", 0.1725, 0.2211, 0.4514], ["H", "2i", 0.2073, 0.7028, 0.5526], ["H", "2i", 0.2022, 0.3158, 0.2614], ["H", "2i", 0.2637, 0.397, 0.9964], ["H", "2i", 0.2711, 0.5859, 0.439], ["H", "2i", 0.2533, 0.8213, 0.0811], ["H", "2i", 0.3698, 0.317, 0.0902], ["H", "2i", 0.3822, 0.7538, 0.7246], ["H", "2i", 0.482, 0.9354, 0.5808], ["H", "2i", 0.459, 0.097, 0.0699], ["H", "2i", 0.5144, 0.369, 0.9743], ["C", "2i", -0.0101, 0.095, 0.181], ["C", "2i", 0.0387, 0.9879, 0.6528], ["C", "2i", 0.1051, 0.029, 0.7716], ["C", "2i", 0.0907, 0.1584, 0.3713], ["C", "2i", 0.1074, 0.2092, 0.2694], ["C", "2i", 0.1868, 0.6612, 0.4625], ["C", "2i", 0.2164, 0.1735, 0.8296], ["C", "2i", 0.2565, 0.7672, 0.3039], ["C", "2i", 0.3408, 0.9084, 0.1494], ["C", "2i", 0.3572, 0.3291, 1.004], ["C", "2i", 0.3617, 0.896, 0.2646], ["C", "2i", 0.4649, 0.8682, 0.7459], ["C", "2i", 0.4498, 0.0524, 0.1439], ["C", "2i", 0.4803, 0.0371, 0.3295], ["O", "2i", 0.2468, 0.1865, 0.9377], ["O", "2i", 0.2835, 0.7844, 0.4128], ["Cl", "2i", 0.1216, 0.6299, 0.9069], ["Cl", "2i", 0.4127, 0.4962, 0.6368]], "relaxed_in": "r²SCAN+rVV10", "starting_structure": "a measured one from the Crystallography Open Database"}, "values": {"sites": {"Au1": {"isomer_shift_mm_per_s": null, "quadrupole_splitting_mm_per_s": -6.37, "Vzz_1e21_V_per_m2": -60.0, "asymmetry": 0.09, "Vzz_axis": "towards a neighbouring C"}, "Au2": {"isomer_shift_mm_per_s": null, "quadrupole_splitting_mm_per_s": -6.59, "Vzz_1e21_V_per_m2": -62.1, "asymmetry": 0.04, "Vzz_axis": "towards a neighbouring C"}}}, "ground_state": {"method": "r²SCAN+rVV10", "program": "dft", "energy_above_hull_meV_per_atom": 284, "magnetic_order": "none"}, "notes_on_the_results": {"notes": ["The parameters are for atoms at rest. Velocities are for the γ ray of 77.3 keV. The splitting has the sign of eQVzz, for the ground level's tabulated quadrupole moment Q of +547 mb (Stone, IAEA, INDC(NDS)-0833, 2021). A site's number counts its element's sites in the structure's order.", "At Au1 the isomer shift comes out as +4.45 mm/s.", "At Au2 the isomer shift comes out as +4.55 mm/s.", "By Löwdin's projections in the DFT code, Au1's d orbitals hold 9.53 electrons, and dxy + dx²−y² − (dxz + dyz)/2 − dz² is +0.36, with z along the axis of Vzz; Au2's d orbitals hold 9.53 electrons, and dxy + dx²−y² − (dxz + dyz)/2 − dz² is +0.36, with z along the axis of Vzz. These counts move charge from anions to cations, so they compare only between sites with like neighbours, and to about 0.03 electron. A positive imbalance makes Vzz more positive, but uneven p orbitals, which aren't counted, often outweigh it.", "The isomer shift is against a source in Pt, from the density at the nucleus by a straight line that is fitted to the measured shifts of 12 sites. It misses those by nearly a fifth of their range, so the shift isn't given as a value.", "The remaining notes are on the crystal's structure and ground state.", "In our tests on crystals of molecules, so narrow a gap in r²SCAN+rVV10 was typically 40 to 50% narrower than HSE06's."]}, "run_times": {"this_property": ["r²SCAN+rVV10 single point with electric field gradients (70 atoms, 64 k-points): 69 s on 4 vCPUs (Intel Xeon).", "r²SCAN+rVV10 single point (70 atoms, 64 k-points): 75 s on 16 vCPUs (Intel Xeon).", "Together these used 25 vCPU-minutes."]}}